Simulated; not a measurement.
{"formula": "SbSe2", "space_group": "C2/m", "property": "Mössbauer parameters", "of": {"nucleus": "121Sb"}, "method": {"name": "r²SCAN+rVV10", "program": "dft", "known_error": "In our tests its isomer shifts missed 16 measured ones by 0.5 mm/s on average, and its quadrupole couplings missed 83 measured ones of various elements, three of them Sb's, by 10% in the median."}, "notes": ["The parameters are for atoms at rest. Velocities are for the γ ray of 37.13 keV. The coupling is eQVzz, for the ground level's tabulated quadrupole moment Q of −543 mb (Stone, IAEA, INDC(NDS)-0833, 2021). A site's number counts its element's sites in the structure's order.", "The isomer shift is against InSb, from the density at the nucleus by a straight line that is fitted to the measured shifts of 16 sites. In our tests that line put InSb itself at +0.47 mm/s, and not at zero. How well it ranks similar crystals hasn't been tested.", "Spin–orbit coupling is left out, which can move the gradients at and beside Sb. In our tests it moved some heavy elements' by next to nothing, and Bi's in Bi₂Se₃ by over half.", "The remaining notes are on the crystal's structure and ground state.", "Without spin–orbit coupling, a narrow gap in r²SCAN+rVV10 of a compound of Sb, Te, Hg or Tl can be too wide as well as too narrow."], "caution": "The crystal's structure or ground state is in some doubt; see the notes after the results.", "structure": {"cell": {"a": 16.319, "b": 4.06, "c": 12.188, "beta": 125.35}, "sites": [["Sb", "4i", 0.1191, 0, 0.4163], ["Sb", "4i", 0.1879, 0, 0.076], ["Se", "4i", 0.1635, 0, 0.8455], ["Se", "4i", 0.2913, 0, 0.6509], ["Se", "4i", 0.4119, 0, 0.4441], ["Se", "4i", 0.4672, 0, 0.0652]], "relaxed_in": "r²SCAN+rVV10", "starting_structure": "a calculated one from the Alexandria database"}, "values": {"sites": {"Sb1": {"isomer_shift_mm_per_s": -5.85, "quadrupole_coupling_mm_per_s": 7.93, "Vzz_1e21_V_per_m2": -18.1, "asymmetry": 0.11, "Vzz_axis": "towards a neighbouring Se"}, "Sb2": {"isomer_shift_mm_per_s": -5.96, "quadrupole_coupling_mm_per_s": 7.92, "Vzz_1e21_V_per_m2": -18.1, "asymmetry": 0.11, "Vzz_axis": "along c (towards a neighbouring Se)"}}, "mean_isomer_shift_mm_per_s": -5.9}, "ground_state": {"method": "r²SCAN+rVV10", "program": "dft", "energy_above_hull_meV_per_atom": 0, "magnetic_order": "none"}, "notes_on_the_results": {"notes": ["By Löwdin's projections, Sb1's valence shell holds 1.89 s and 2.52 p electrons, of which the p orbital along the axis of Vzz holds 0.92 electrons, and the two across it 0.80 each on average; Sb2's valence shell holds 1.90 s and 2.50 p electrons, of which the p orbital along the axis of Vzz holds 0.91 electrons, and the two across it 0.79 each on average. These counts move charge from anions to cations, so they compare only between sites with like neighbours, and to about 0.03 electron. In our tests an imbalance of under 0.2 electron followed the gradient poorly. In a few test crystals an s electron was worth about −19 mm/s of shift, and a p electron +1.", "The remaining notes are on the crystal's structure and ground state.", "Learned potentials relaxed some other structures of this formula and put them higher, and DFT didn't calculate them, so one may still be lower."]}, "run_times": {"this_property": ["r²SCAN+rVV10 single point with electric field gradients (12 atoms, 120 k-points): 12 s on 16 vCPUs (AMD EPYC).", "r²SCAN+rVV10 single point (12 atoms, 120 k-points): 14 s on 16 vCPUs (AMD EPYC).", "Together these used 6.9 vCPU-minutes."]}}